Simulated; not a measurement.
{"formula": "Fr2RbAgF6", "space_group": "Fm-3m", "property": "relaxed structure and formation energy", "method": {"name": "r²SCAN", "program": "dft", "known_error": "On oxides and halides in our tests, it missed measured formation enthalpies by 0.07 eV per atom and volumes by 1% on average. Its competing phases and elements may have used any of our builds."}, "notes": ["A learned potential took the relaxation's first steps, and DFT finished it. No distortion of lower symmetry was looked for, except any that an order of spins or orbitals brings, so the crystal may be unstable against one.", "The values with spin–orbit coupling rest on a further run, with no atom moved and the spins started along c. All the others leave it out.", "The formation energy is relative to bcc Fr (a calculated form, as the solid has never been made), bcc Rb, fcc Ag and F₂ molecules.", "Our list of phases has no other structure of this formula, so none was compared.", "Nearly all the compounds of Fr from which the hull is built are copies of like elements' compounds, so a missing competing phase is likelier than usual.", "Francium has no stable isotope, so this crystal is radioactive.", "Its gap is called direct or indirect in the zone of the magnetic cell, which is twice as large as the crystal's primitive cell and folds its bands.", "r²SCAN can choose the wrong magnetic order, or give one to a crystal that really has none."], "caution": "Some of these results are doubtful; see the notes after them.", "values": {"formation_energy_eV_per_atom": -2.322, "energy_above_hull_meV_per_atom": 0, "band_gap_eV": 1.56, "gap_is_direct": true, "least_direct_gap_eV": 1.56, "density_g_per_cm3": 5.88, "volume_Å3_per_atom": 21.26, "magnetic_order": "antiferromagnetic", "kind_of_order_is_decided_in_this_method": true, "net_moment_μB_per_formula_unit": 0.0, "formation_energy_with_spin_orbit_eV_per_atom": -2.323, "band_gap_with_spin_orbit_eV": 1.54, "dimensions_of_bonding": 3, "is_polar": false, "nearest_neighbours_Å": {"Ag–F": 2.08, "Rb–F": 2.66, "Fr–F": 3.36}, "neighbours": {"Fr": "12 F at 3.36 Å [FrF₁₂ cuboctahedron]", "Rb": "6 F at 2.66 Å [RbF₆ octahedron]", "Ag": "6 F at 2.08 Å [AgF₆ octahedron]", "F": "1 Ag at 2.08 Å, 1 Rb at 2.66 Å and 4 Fr at 3.36 Å"}, "lowest_mixture_of_other_formulas": [{"formula": "Fr3AgF6", "space_group": "P2_1/c", "share_of_atoms": 0.667, "formation_energy_eV_per_atom": -2.273, "structure_is_by_analogy": true}, {"formula": "Rb3AgF6", "space_group": "P2_1/c", "share_of_atoms": 0.333, "formation_energy_eV_per_atom": -2.321, "structure_is_from": "Alexandria"}], "energy_above_that_mixture_meV_per_atom": -33}, "structure": {"cell": {"a": 9.475}, "sites": [["Fr", "8c", 0.25, 0.25, 0.25], ["Rb", "4a", 0, 0, 0], ["Ag", "4b", 0.5, 0.5, 0.5], ["F", "24e", 0.2805, 0, 0]], "relaxed_in": "r²SCAN", "before_relaxation": {"source": "a guess, made by putting other elements into another crystal's structure, with its cell estimated from like compounds, by learned potentials and a fit to DFT's volumes", "space_group": "Fm-3m", "cell": {"a": 9.582}, "sites": [["Fr", "8c", 0.25, 0.25, 0.25], ["Rb", "4a", 0, 0, 0], ["Ag", "4b", 0.5, 0.5, 0.5], ["F", "24e", 0.2782, 0, 0]]}}, "notes_on_the_results": {"notes": ["The hull is built from a list of measured and predicted phases of these elements, in the same method. Most of those were relaxed by a learned potential and then loosely by DFT, which in a few left the potential's cell as it was. Where a further search of such a phase's structure and magnetic order ended lower and lowers the hull, that result counts.", "The relaxed crystal is itself among the listed phases, one built by analogy with a form of Cs₂RbAgF₆.", "Without a U, the gap in r²SCAN of a compound with moments on an open d shell can be several times too narrow."]}, "run_times": {"relaxation_and_ground_state": ["The learned potential PET-MAD, first guess at the structure, which DFT may not use (10 atoms): 10 s on 4 vCPUs (Intel Xeon).", "r²SCAN single point, 6 runs: from 12 s (10 atoms, 4×4×4 k-mesh, light settings) to 52 s (10 atoms, 6×6×6 k-mesh, spin-polarised) on 4 vCPUs (Intel Xeon), summing to 3.2 min.", "r²SCAN single point (20 atoms, 108 k-points, spin-polarised): 13 s on 16 vCPUs (AMD EPYC).", "r²SCAN relaxation (10 atoms, 4×4×4 k-mesh, spin-polarised, 5 steps): 32 s on 4 vCPUs (AMD EPYC).", "r²SCAN single point with band energies, 2 runs (20 atoms, 108 k-points, spin-polarised): 19 s (bands at 27 k-points) and 19 s (bands at 18 k-points) on 16 vCPUs (AMD EPYC).", "r²SCAN single point with band energies (20 atoms, 25 k-points, bands at 7 k-points, spin-polarised): 24 s on 4 vCPUs (AMD EPYC).", "r²SCAN+SOC single point with band energies (20 atoms, 25 k-points, bands at 7 k-points): 79 s on 16 vCPUs (AMD EPYC).", "Together these used 52 vCPU-minutes."]}}